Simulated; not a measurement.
{"formula": "K4BiF", "space_group": "Cmcm", "property": "refractive index and optical absorption", "method": {"name": "r²SCAN with spin–orbit coupling, by independent particles, with the shift that would give HSE06's gap without the coupling, and without excitons, local fields or phonons", "program": "dft", "known_error": "In our tests it missed 15 measured gaps of compounds of Tl, Pb or Bi by 0.4 eV on average, mostly too low, and eight refractive indices were 4% too high."}, "notes": ["Each transition is smeared by 0.1 eV, which limits how well an onset is placed.", "The remaining notes are on the crystal's structure and ground state.", "The ground state's two gaps alone don't show whether spin–orbit coupling has inverted the bands.", "Without spin–orbit coupling, the gap in r²SCAN+rVV10 of a compound of Pb, Bi or Po can be far wider than the real one, as it is in PbTe and Bi₂Te₃.", "With spin–orbit coupling a gap in r²SCAN+rVV10 is usually too narrow, unless the bands are inverted, so it needn't be nearer the real one than the gap without."], "values": {"refractive_index_at_long_wavelengths": 2.66, "electronic_permittivity": 7.05, "refractive_index_at_589_nm": 2.57, "refractive_index_at_589_nm_by_polarisation": {"along a": 2.55, "along b": 2.74, "along c": 2.46}, "birefringence_at_long_wavelengths": 0.092, "birefringence_at_589_nm": 0.283, "abbe_number": null, "onset_of_direct_absorption_at_1_per_μm_eV": 0.65, "onset_above_band_gap_eV": 0.14, "onset_of_direct_absorption_at_10_per_μm_eV": 1.58, "direct_absorption_at_589_nm_per_μm": 24, "efficiency_of_an_ideal_solar_cell_0.5_μm_thick_by_direct_absorption_percent": 14.3}, "structure": {"cell": {"a": 5.78, "b": 18.428, "c": 7.475}, "sites": [["K", "4a", 0, 0, 0], ["K", "4c", 0, 0.4239, 0.25], ["K", "8f", 0, 0.1893, 0.5017], ["Bi", "4c", 0, 0.6259, 0.25], ["F", "4c", 0, 0.9058, 0.25]], "relaxed_in": "r²SCAN+rVV10", "starting_structure": "a calculated one from the Alexandria database"}, "ground_state": {"method": "r²SCAN+rVV10", "program": "dft", "energy_above_hull_meV_per_atom": 11, "magnetic_order": "none"}, "notes_on_the_results": {"notes": ["Every transition is moved up by 0.09 eV, which without the coupling would make the least direct gap 0.82 eV, as in HSE06. The coupling narrows r²SCAN's least direct gap by 0.30 eV, to 0.42 eV, which the shift makes 0.51 eV. The band gap is taken as 0.51 eV too, since the change in r²SCAN's would leave the one in HSE06 at 0.52 eV, above that direct gap.", "The polarisations' onsets lie close together: their spread, from where one reaches 1 per μm to where all do, is 0.02 eV.", "Up to 8 eV, the mean ε₂, smoothed by 0.1 eV, has peaks of 5.8 at 2.2 eV and 7.0 at 3.5 eV.", "Light of 589 nm lies above the direct gap, so the index there is the real part of a complex one, which we haven't tested and which can change fast with the wavelength. The mean index doesn't rise from 656 nm to 486, where it is 2.72 and 2.08, so it has no Abbe number.", "Sunlight (AM1.5G) offers 66.4 mA/cm² above the band gap of 0.51 eV, of which a film 500 nm thick on a mirror, with no reflection at its front, absorbs 61.7. With only the radiative loss of a perfect absorber with that gap, a film's efficiency would be 14.3%.", "Without the coupling, by the same functional and shift, absorption would reach 1 per μm at 0.98 eV, which is 0.24 eV above its band gap of 0.74 eV; the spread between polarisations would be 0.18 eV; at 589 nm the absorption would be 22 per μm and the index 2.94; a film's efficiency would be 20.7%."]}, "run_times": {"this_property": ["r²SCAN single point, 2 runs (12 atoms): 9 s (24 k-points) and 21 s (120 k-points) on 4 vCPUs (Intel Xeon).", "r²SCAN single point with band energies (12 atoms, 72 k-points, bands at 82 k-points): 9 s on 16 vCPUs (AMD EPYC).", "r²SCAN single point with band energies (12 atoms, 72 k-points, bands at 16 k-points): 20 s on 4 vCPUs (Intel Xeon).", "HSE06 single point with band energies (12 atoms, 48 k-points, bands at 1 k-point): 19 s on 32 vCPUs (Intel Xeon).", "r²SCAN+SOC single point with band energies (12 atoms, 48 k-points, with a search for the band edges over many further k-points): 13 s on 16 vCPUs (AMD EPYC).", "r²SCAN+SOC ground state and band symmetries (12 atoms, 144 k-points): 91 s on 16 vCPUs (AMD EPYC).", "r²SCAN+SOC single point with independent-particle optics (12 atoms, 162 k-points, 1,296-point k-mesh for the optics, 254 bands): 4.1 min on 16 vCPUs (AMD EPYC).", "r²SCAN single point with independent-particle optics (12 atoms, 162 k-points, 1,296-point k-mesh for the optics, 127 bands): 76 s on 16 vCPUs (Intel Xeon).", "r²SCAN single point with independent-particle optics (12 atoms, 96 k-points, 48-point k-mesh for the optics, 127 bands, k·p interpolation between the k-points): 95 s on 4 vCPUs (Intel Xeon).", "Together these used 2.3 vCPU-hours."]}}